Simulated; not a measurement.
{"formula": "Mn3B7O13Cl", "space_group": "F-43c", "property": "infrared spectrum", "method": {"name": "r²SCAN+U (U = 1.7 eV on Mn), from the harmonic vibrations at Γ and the Born charges, with those charges from Berry phases, and with the electronic permittivity in HSE06", "program": "dft", "known_error": "In our tests of r²SCAN on 200 measured infrared and Raman lines of 41 crystals, half of the frequencies were within 1.6% and nine in ten within 7%, soft ones worst, but no intensity was compared with a measurement; none of those tests was on a magnet."}, "notes": ["In our tests HSE06's electronic permittivity was 5% below the measured one in MnO, and 7 to 25% below PBEsol+U's in four oxides.", "By symmetry, the optical modes are 4A1 + 10E, seen in Raman spectra alone; 19T2, seen in both Raman and infrared spectra; and 6A2 + 18T1, seen in neither.", "Only a few kinds of bond are examined in naming a mode's motion, so it may also stretch others.", "The magnetic order has less symmetry than the atoms, and the modes are averaged over its domains, so any splitting that it causes is left out.", "The lines are at their harmonic, transverse frequencies, and a negative one is imaginary. Stability away from Γ wasn't calculated. Intensities are areas, averaged over directions and for a mole of the formula as it's written. A relative one has the largest as 100, and is null where symmetry forbids the line. Only the main shares of the kinetic energy are given.", "The remaining notes are on the crystal's structure and ground state.", "In our tests on oxides of divalent Mn or Ni, the gap in r²SCAN with a U was mostly too narrow, by up to 1.8 eV.", "r²SCAN+U can choose the wrong magnetic order, or give one to a crystal that really has none."], "caution": "The crystal's structure or ground state is in some doubt; see the notes after the results.", "structure": {"cell": {"a": 12.251}, "sites": [["Mn", "24c", 0, 0.25, 0.25], ["B", "24d", 0.25, 0, 0], ["B", "32e", 0.0797, 0.0797, 0.0797], ["O", "8a", 0, 0, 0], ["O", "96h", 0.0218, 0.0945, 0.18], ["Cl", "8b", 0.25, 0.25, 0.25]], "relaxed_in": "r²SCAN+U (U = 1.7 eV on Mn)", "starting_structure": "a calculated one from the Materials Cloud three-dimensional crystals database, as copied in the data set Massive Atomic Diversity"}, "values": {"infrared_active_lines": 19, "strongest_line_cm-1": null, "as_calculated_for_the_unstable_structure": {"strongest_line_cm-1": 965, "its_intensity_km_per_mol": 9537, "total_intensity_km_per_mol": 21691, "highest_polar_longitudinal_frequency_cm-1": 1250, "lines": [{"frequency_cm-1": -92, "symmetry": "T2", "relative_intensity": 2, "raman_active": true, "kinetic_energy": "Mn 71%, Cl 25%"}, {"frequency_cm-1": -43, "symmetry": "E", "relative_intensity": null, "raman_active": true, "kinetic_energy": "Mn 100%"}, {"frequency_cm-1": 97, "symmetry": "T1", "relative_intensity": null, "raman_active": false, "kinetic_energy": "Cl 97%"}, {"frequency_cm-1": 125, "symmetry": "T2", "relative_intensity": 0, "raman_active": true, "kinetic_energy": "Cl 67%, Mn 22%"}, {"frequency_cm-1": 135, "symmetry": "A2", "relative_intensity": null, "raman_active": false, "kinetic_energy": "Mn 99%"}, {"frequency_cm-1": 162, "symmetry": "T1", "relative_intensity": null, "raman_active": false, "kinetic_energy": "Mn 69%, O 17%"}, {"frequency_cm-1": 167, "symmetry": "T2", "relative_intensity": 1, "raman_active": true, "kinetic_energy": "O 70%, B 19%"}, {"frequency_cm-1": 197, "symmetry": "T2", "relative_intensity": 12, "raman_active": true, "kinetic_energy": "Mn 60%, O 29%"}, {"frequency_cm-1": 201, "symmetry": "T1", "relative_intensity": null, "raman_active": false, "kinetic_energy": "Mn 64%, O 21%"}, {"frequency_cm-1": 218, "symmetry": "E", "relative_intensity": null, "raman_active": true, "kinetic_energy": "O 84%, B 16%"}, {"frequency_cm-1": 225, "symmetry": "T2", "relative_intensity": 9, "raman_active": true, "kinetic_energy": "Mn 67%, O 25%"}, {"frequency_cm-1": 234, "symmetry": "T1", "relative_intensity": null, "raman_active": false, "kinetic_energy": "O 60%, Mn 29%"}, {"frequency_cm-1": 282, "symmetry": "T2", "relative_intensity": 1, "raman_active": true, "kinetic_energy": "O 59%, B 24%, Mn 18%"}, {"frequency_cm-1": 324, "symmetry": "T1", "relative_intensity": null, "raman_active": false, "kinetic_energy": "O 80%"}, {"frequency_cm-1": 330, "symmetry": "T1", "relative_intensity": null, "raman_active": false, "kinetic_energy": "O 83%"}, {"frequency_cm-1": 346, "symmetry": "A1", "relative_intensity": null, "raman_active": true, "kinetic_energy": "O 93%"}, {"frequency_cm-1": 360, "symmetry": "T2", "relative_intensity": 0, "raman_active": true, "kinetic_energy": "O 76%, B 22%"}, {"frequency_cm-1": 364, "symmetry": "A2", "relative_intensity": null, "raman_active": false, "kinetic_energy": "O 85%"}, {"frequency_cm-1": 391, "symmetry": "T1", "relative_intensity": null, "raman_active": false, "kinetic_energy": "O 66%, B 30%"}, {"frequency_cm-1": 410, "symmetry": "E", "relative_intensity": null, "raman_active": true, "kinetic_energy": "O 93%"}, {"frequency_cm-1": 432, "symmetry": "T2", "relative_intensity": 7, "raman_active": true, "kinetic_energy": "O 83%"}, {"frequency_cm-1": 458, "symmetry": "E", "relative_intensity": null, "raman_active": true, "kinetic_energy": "O 80%, B 20%"}, {"frequency_cm-1": 469, "symmetry": "T1", "relative_intensity": null, "raman_active": false, "kinetic_energy": "O 75%, B 19%"}, {"frequency_cm-1": 478, "symmetry": "T2", "relative_intensity": 10, "raman_active": true, "kinetic_energy": "O 69%, B 28%"}, {"frequency_cm-1": 506, "symmetry": "T1", "relative_intensity": null, "raman_active": false, "kinetic_energy": "O 69%, B 30%"}, {"frequency_cm-1": 554, "symmetry": "T1", "relative_intensity": null, "raman_active": false, "kinetic_energy": "O 74%, B 23%"}, {"frequency_cm-1": 568, "symmetry": "T2", "relative_intensity": 0, "raman_active": true, "kinetic_energy": "O 83%, B 15%"}, {"frequency_cm-1": 601, "symmetry": "T1", "relative_intensity": null, "raman_active": false, "kinetic_energy": "O 62%, B 35%"}, {"frequency_cm-1": 612, "symmetry": "A2", "relative_intensity": null, "raman_active": false, "kinetic_energy": "O 78%, B 22%"}, {"frequency_cm-1": 620, "symmetry": "T2", "relative_intensity": 3, "raman_active": true, "kinetic_energy": "O 72%, B 27%"}, {"frequency_cm-1": 622, "symmetry": "E", "relative_intensity": null, "raman_active": true, "kinetic_energy": "O 78%, B 22%"}, {"frequency_cm-1": 633, "symmetry": "A1", "relative_intensity": null, "raman_active": true, "kinetic_energy": "O 69%, B 31%"}, {"frequency_cm-1": 675, "symmetry": "T1", "relative_intensity": null, "raman_active": false, "kinetic_energy": "O 79%, B 20%"}, {"frequency_cm-1": 677, "symmetry": "T2", "relative_intensity": 0, "raman_active": true, "kinetic_energy": "O 72%, B 28%"}, {"frequency_cm-1": 723, "symmetry": "A2", "relative_intensity": null, "raman_active": false, "kinetic_energy": "O 72%, B 28%"}, {"frequency_cm-1": 750, "symmetry": "E", "relative_intensity": null, "raman_active": true, "kinetic_energy": "O 94%"}, {"frequency_cm-1": 802, "symmetry": "T2", "relative_intensity": 0, "raman_active": true, "kinetic_energy": "O 87%"}, {"frequency_cm-1": 804, "symmetry": "T1", "relative_intensity": null, "raman_active": false, "kinetic_energy": "O 86%"}, {"frequency_cm-1": 868, "symmetry": "E", "relative_intensity": null, "raman_active": true, "kinetic_energy": "O 90%"}, {"frequency_cm-1": 879, "symmetry": "T2", "relative_intensity": 21, "raman_active": true, "kinetic_energy": "O 73%, B 27%"}, {"frequency_cm-1": 898, "symmetry": "A1", "relative_intensity": null, "raman_active": true, "kinetic_energy": "O 72%, B 28%"}, {"frequency_cm-1": 936, "symmetry": "A2", "relative_intensity": null, "raman_active": false, "kinetic_energy": "B 78%, O 22%", "motion": "stretches B–O"}, {"frequency_cm-1": 960, "symmetry": "T2", "relative_intensity": 14, "raman_active": true, "kinetic_energy": "B 66%, O 34%", "motion": "stretches B–O"}, {"frequency_cm-1": 963, "symmetry": "T1", "relative_intensity": null, "raman_active": false, "kinetic_energy": "O 88%", "motion": "stretches B–O"}, {"frequency_cm-1": 965, "symmetry": "T2", "relative_intensity": 100, "raman_active": true, "kinetic_energy": "B 64%, O 36%", "motion": "stretches B–O"}, {"frequency_cm-1": 968, "symmetry": "T1", "relative_intensity": null, "raman_active": false, "kinetic_energy": "B 53%, O 47%", "motion": "stretches B–O"}, {"frequency_cm-1": 977, "symmetry": "E", "relative_intensity": null, "raman_active": true, "kinetic_energy": "B 61%, O 39%", "motion": "stretches B–O"}, {"frequency_cm-1": 1056, "symmetry": "T2", "relative_intensity": 11, "raman_active": true, "kinetic_energy": "B 64%, O 36%", "motion": "stretches B–O"}, {"frequency_cm-1": 1066, "symmetry": "A1", "relative_intensity": null, "raman_active": true, "kinetic_energy": "O 66%, B 34%", "motion": "stretches B–O"}, {"frequency_cm-1": 1071, "symmetry": "T1", "relative_intensity": null, "raman_active": false, "kinetic_energy": "B 63%, O 36%", "motion": "stretches B–O"}, {"frequency_cm-1": 1089, "symmetry": "T2", "relative_intensity": 2, "raman_active": true, "kinetic_energy": "B 78%, O 22%", "motion": "stretches B–O"}, {"frequency_cm-1": 1140, "symmetry": "T1", "relative_intensity": null, "raman_active": false, "kinetic_energy": "B 76%, O 24%", "motion": "stretches B–O"}, {"frequency_cm-1": 1144, "symmetry": "E", "relative_intensity": null, "raman_active": true, "kinetic_energy": "B 93%", "motion": "stretches B–O"}, {"frequency_cm-1": 1171, "symmetry": "T2", "relative_intensity": 32, "raman_active": true, "kinetic_energy": "B 79%, O 21%", "motion": "stretches B–O"}, {"frequency_cm-1": 1186, "symmetry": "A2", "relative_intensity": null, "raman_active": false, "kinetic_energy": "B 56%, O 44%", "motion": "stretches B–O"}, {"frequency_cm-1": 1229, "symmetry": "E", "relative_intensity": null, "raman_active": true, "kinetic_energy": "B 65%, O 35%", "motion": "stretches B–O"}, {"frequency_cm-1": 1243, "symmetry": "T1", "relative_intensity": null, "raman_active": false, "kinetic_energy": "B 72%, O 28%", "motion": "stretches B–O"}]}}, "ground_state": {"method": "r²SCAN+U", "program": "dft", "energy_above_hull_meV_per_atom": 14, "magnetic_order": "antiferromagnetic"}, "notes_on_the_results": {"notes": ["No line or strength counts as a value, since the structure is unstable.", "The Born charges, as means over directions and each element's atoms, are 2.45 for Mn, 2.52 for B, −1.82 for O and −1.34 for Cl. A line's dipole needn't follow from the mean Born charges, since their principal values run from −2.42 to −1.07 for O.", "An imaginary frequency means that in r²SCAN+U the crystal would distort along that vibration. Moving the atoms along the vibration at 92i cm⁻¹ would lower the space group to R3c or Iba2, or further, depending on how its components are combined.", "The remaining notes are on the crystal's structure and ground state.", "The crystal lies 14 meV per atom above another structure of this formula, one from the Materials Project in space group Pca2_1.", "In rougher runs, whose k-points may differ, another magnetic order lies only 1.6 meV per Mn above the one that is given, and has a gap in r²SCAN+U that is about 0.4 eV narrower."]}, "run_times": {"this_property": ["r²SCAN+U finite-difference Γ-point phonons with their ground state (48 atoms, 3×3×3 k-mesh, spin-polarised): 25 min on 16 vCPUs (AMD EPYC).", "r²SCAN+U single point with Berry-phase polarisation, 49 runs (48 atoms, 3×3×3 k-mesh, spin-polarised): 16 to 47 s each on 16 vCPUs (AMD EPYC), summing to 24 min.", "HSE06 single point (48 atoms, 2×2×2 k-mesh, spin-polarised): 42 s on 16 vCPUs (AMD EPYC).", "HSE06 DFPT permittivity and Born charges with their ground state (48 atoms, 2×2×2 k-mesh, further k-points of its own for the field's response, spin-polarised): 5.7 min on 32 vCPUs (AMD EPYC).", "Together these used 16 vCPU-hours."]}}